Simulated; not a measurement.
{"formula": "Zr2RhAu", "space_group": "P4/mmm", "property": "orbital make-up of the electronic states", "method": {"name": "r²SCAN, with Löwdin's projections of the states", "program": "our DFT code", "known_error": "In our tests on 61 crystals, our DFT code and VASP agreed within 0.05 eV on a centre and 1 point on a share nine times in ten, but another choice of orbitals often changes a share by 10 to 60% of itself, and typically moves a centre by 0.1 eV, or by 0.3 for an early metal's d and 0.7 for a metal's p."}, "notes": ["Our DFT code projects the states on free atoms' orbitals, made orthogonal by Löwdin's method, and our own script averages over energy, so counts and shares are approximate.", "A shell's centre is the mean energy of the middle 80% of its filled states, over all its element's atoms, and its marks are the means around their 10% and 90% points. Its count includes its share of the bonds, so a formally empty shell has one too.", "Energies are from the Fermi level, and states are counted down to −12 eV, or −17 for Zr 4d. A shell may have gaps between its marks, so its centre is a mean and needn't be a level. Weight in a distant band can pull a mark far out, and the centre too.", "Densities of states are of both spins, and are converged to about 5%, except beside narrow peaks and in dips. Those at the Fermi level are averaged over about 0.1 eV, so beside a steep edge they take in its tail.", "The rest of the states lies in shells that aren't named, such as most elements' outer s, or in no orbital, as between the atoms. Most metals' empty p shells aren't projected on, so their neighbours' counts and shares take in part of that weight.", "These states are calculated without spin–orbit coupling, which would split Au 5d."], "caution": "The crystal's structure or ground state is in some doubt; see the notes after the results.", "values": {"filled_shells": {"Zr 4d": {"electrons_per_atom": 3.0, "centre_eV": -2.47, "lower_mark_eV": -5.5, "upper_mark_eV": -0.3}, "Rh 4d": {"electrons_per_atom": 8.3, "centre_eV": -3.22, "lower_mark_eV": -4.3, "upper_mark_eV": -1.7}, "Au 5d": {"electrons_per_atom": 9.5, "centre_eV": -5.24, "lower_mark_eV": -6.0, "upper_mark_eV": -3.6}}, "states_at_the_fermi_level_per_eV_per_atom": 0.78, "mean_states_per_eV_per_atom_in_ranges_from_the_fermi_level": {"−1.5 to 0 eV": 0.65, "−0.3 to 0 eV": 0.8, "0 to 0.3 eV": 0.92, "0 to 1.5 eV": 0.99}, "shares_at_the_fermi_level_percent": {"Zr 4d": 62, "Rh 4d": 22, "Au 5d": 4, "the rest": 13}, "states_at_the_fermi_level_per_eV_per_atom_of_its_element": {"Zr 4d": 0.97, "Rh 4d": 0.68, "Au 5d": 0.11}}, "structure": {"cell": {"a": 3.167, "c": 7.456}, "sites": [["Zr", "2g", 0, 0, 0.2333], ["Rh", "1c", 0.5, 0.5, 0], ["Au", "1d", 0.5, 0.5, 0.5]], "relaxed_in": "r²SCAN", "starting_structure": "a calculated one from the Alexandria database"}, "ground_state": {"method": "r²SCAN", "program": "our DFT code", "energy_above_hull_meV_per_atom": 98, "magnetic_order": "antiferromagnetic", "kind_of_order_is_decided_in_this_method": false}, "notes_on_the_results": {"notes": ["Within 1.5 eV of the Fermi level the density of states, per eV and atom and averaged over about 0.1 eV, is highest (1.32) at +0.40 eV. Within 1.5 eV of the Fermi level it is lowest (0.33) at the lower end of that range.", "The remaining notes are on the crystal's structure and ground state.", "The magnetic order is undecided, since the lowest states are too close to rank with confidence. Only some starts reach its moments, and DFT often gives such a metal moments that the real one lacks, so this one's may not be real."]}, "run_times": {"this_property": ["Our DFT code, r²SCAN single point with density of states (4 atoms, 605 k-points, 3,969-point k-mesh for the density of states, spin-polarised): 93 s on 4 vCPUs (Intel Xeon)."]}}